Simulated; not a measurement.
{"formula": "SrSn2F11", "space_group": "Cmmm", "property": "magnetic ground state among collinear orders", "method": {"name": "r²SCAN", "program": "dft", "known_error": "On insulators without a U in our tests, it told rightly whether a magnet has a net moment or is an antiferromagnet in 124 of 135, missed measured ordered moments by 0.4 μB on average, and gave an order to 9 of 22 that really have none. Its competing phases and elements may have used any of our builds. Put on one zero, their energies agreed within 0.13 meV per atom in nine of ten, but about one magnetic run in fifty ended in another state."}, "notes": ["The moments are spins alone, and a site's is that within a sphere whose radius is about 0.4 of its atom's shortest bond.", "A label such as F1 counts that element's sites, in the structure's order.", "The values with spin–orbit coupling rest on a further run, with no atom moved and the spins started along c. All the others leave it out.", "Where the moments lie on non-metals, the gap in r²SCAN can be far narrower than a hybrid functional's."], "caution": "Some of these results are doubtful; see the notes after them.", "structure": {"cell": {"a": 7.819, "b": 11.157, "c": 5.564}, "sites": [["Sr", "2a", 0, 0, 0], ["Sn", "4f", 0.25, 0.25, 0.5], ["F", "2c", 0.5, 0, 0.5], ["F", "4j", 0, 0.3065, 0.5], ["F", "16r", 0.1865, 0.1342, 0.2555]], "relaxed_in": "r²SCAN", "starting_structure": "a calculated one from the Alexandria database"}, "values": {"magnetic_order": "ferromagnetic", "kind_of_order_is_decided_in_this_method": false, "net_moment_μB_per_formula_unit": 1.0, "magnetisation_T": 0.048, "site_moments_μB": {"F1": 0.84, "F2": 0.07}, "with_spin_orbit": {"sizes_of_spin_moments_μB": {"F": {"from": 0.0, "to": 0.84}}, "net_spin_moment_μB_per_formula_unit": 1.0}, "without_it_on_the_same_k_points": {"sizes_of_spin_moments_μB": {"F": {"from": 0.0, "to": 0.84}}, "net_spin_moment_μB_per_formula_unit": 1.0}}, "ground_state": {"method": "r²SCAN", "program": "dft", "energy_above_hull_meV_per_atom": 41}, "notes_on_the_results": {"notes": ["The lowest orders that were compared lie within 1 meV per magnetic atom of each other, so in this method the crystal would order only below about 10 K, if at all, unless other pairs of spins couple more strongly.", "The crystal's relaxation moved far from the starting structure.", "The crystal's relaxation began in space group Ibam with 28 atoms in the primitive cell, and ended within 0.03 Å of the higher symmetry of space group Cmmm.", "The magnetic order is undecided, since the lowest states are too close to rank with confidence. One of them has opposed spins and no net moment, and the values are for another.", "This is the lowest state found from 13 collinear starts. With the two compared states relaxed and with the full k-points, the best other state, in which the share of F1–F1 pairs that are opposed is all at 5.56 Å and none at 6.81 Å, lies within 0.1 meV per magnetic atom of it. The atoms that count as magnetic here are 1/11 of the F."]}}